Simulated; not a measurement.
{"formula": "C6H14Ge3N2O6", "space_group": "P2_12_12", "property": "band gap", "method": {"name": "HSE06, without phonons or spin–orbit coupling, but for the values that name the coupling", "program": "dft", "known_error": "In our tests on crystals other than halides to which it gave 4 to 6 eV, HSE06 missed 14 measured band gaps by 0.4 eV on average, nearly always too narrow, and 28 edges of absorption by as much, either way."}, "notes": ["HSE06's band edges were sought on its k-mesh, at points where the ground state's bands lie at or near their edges, and where its own levels pointed to a narrower gap. So a place that symmetry doesn't fix is usually taken from those bands, and is only rough.", "Coordinates of k are in the reciprocal axes of the conventional cell."], "values": {"band_gap_eV": 5.53, "gap_type": "indirect, but nearly direct", "valence_top_at": "near k = (0, 0.17, 0.42)", "conduction_bottom_at": "Γ", "least_direct_gap_eV": 5.54, "least_direct_gap_at": "Γ", "band_gap_with_spin_orbit_eV": 5.53}, "structure": {"cell": {"a": 5.304, "b": 7.359, "c": 14.632}, "sites": [["N", "4c", 0.1872, 0.1342, 0.2166], ["H", "4c", 0.0592, 0.2689, 0.3855], ["H", "4c", 0.126, 0.2657, 0.2167], ["H", "4c", 0.1231, 0.7012, 0.6136], ["H", "4c", 0.1265, 0.6354, 0.8021], ["H", "4c", 0.165, 0.121, 0.5349], ["H", "4c", 0.2305, 0.4268, 0.5229], ["H", "4c", 0.2618, 0.9175, 0.3017], ["Ge", "2a", 0, 0, 0.1112], ["Ge", "4c", 0.2358, 0.1208, 0.9168], ["C", "4c", 0.1335, 0.0387, 0.4737], ["C", "4c", 0.1366, 0.0361, 0.3019], ["C", "4c", 0.1835, 0.1495, 0.3874], ["O", "2a", 0, 0, 0.8579], ["O", "2b", 0, 0.5, 0.1227], ["O", "4c", 0.1764, 0.1442, 0.0326], ["O", "4c", 0.2417, 0.3339, 0.866]], "relaxed_in": "r²SCAN+rVV10", "starting_structure": "a measured one from the Crystallography Open Database"}, "ground_state": {"method": "r²SCAN+rVV10", "program": "dft", "energy_above_hull_meV_per_atom": 62, "band_gap_eV": 4.3, "magnetic_order": "none"}, "notes_on_the_results": {"notes": ["At their nearest, the two edges' k-points lie 0.23 Å⁻¹ apart.", "Spin–orbit coupling doesn't change the gap in r²SCAN on this structure, and so is taken not to change HSE06's."]}, "run_times": {"this_property": ["HSE06 single point with band energies (62 atoms, 8 k-points, bands at 5 k-points): 47 s on 16 vCPUs (AMD EPYC).", "r²SCAN single point, 2 runs (62 atoms): 12 s (24 k-points) and 18 s (64 k-points) on 16 vCPUs (AMD EPYC).", "r²SCAN single point with band energies, 2 runs (62 atoms, 24 k-points): 18 s (bands at 19 k-points) and 26 s (bands at 42 k-points) on 16 vCPUs (AMD EPYC).", "r²SCAN+SOC single point with band energies (62 atoms, 24 k-points, with a search for the band edges over many further k-points): 3.0 min on 16 vCPUs (AMD EPYC).", "Together these used 81 vCPU-minutes.", "Of these, the runs added for a study of the band edges with spin–orbit coupling (methods run: r²SCAN, r²SCAN+SOC) used 68 vCPU-minutes.", "A calculation may also rest on runs that weren't added for it."]}}